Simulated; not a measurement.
{"formula": "Zr3Cu4Si4", "space_group": "Immm", "property": "electric field gradients and quadrupole couplings", "method": {"name": "r²SCAN", "program": "dft", "known_error": "In our tests on 74 crystals, 83 quadrupole couplings of various elements lay typically 10% from the measured ones, and within 25% four times in five, though small ones can be far off."}, "notes": ["The gradients are for atoms at rest. Vzz is the tensor's principal value of largest size. A coupling is the size of eQVzz/h, for the isotope's tabulated quadrupole moment Q (Stone, IAEA, INDC(NDS)-0833, 2021). A site's number counts its element's sites in the structure's order."], "caution": "Some of these results are doubtful; see the notes after them.", "values": {"sites": {"Zr1": {"Vzz_1e21_V_per_m2": 2.91, "asymmetry": 0.96, "isotope": "91Zr", "quadrupole_coupling_size_MHz": 12.4, "highest_NQR_line_MHz": 3.3}, "Zr2": {"Vzz_1e21_V_per_m2": 2.36, "asymmetry": 0.31, "isotope": "91Zr", "quadrupole_coupling_size_MHz": 10.0, "highest_NQR_line_MHz": 2.96}, "Cu": {"Vzz_1e21_V_per_m2": -1.9, "asymmetry": 0.63, "Vzz_axis": "towards a neighbouring Cu", "isotope": "63Cu", "quadrupole_coupling_size_MHz": 10.1, "highest_NQR_line_MHz": 5.38}, "Si1": {"Vzz_1e21_V_per_m2": 1.54, "asymmetry": 0.29}, "Si2": {"Vzz_1e21_V_per_m2": 3.08, "asymmetry": 0.1}}}, "structure": {"cell": {"a": 3.926, "b": 6.375, "c": 13.059}, "sites": [["Zr", "2a", 0, 0, 0], ["Zr", "4j", 0.5, 0, 0.3749], ["Cu", "8l", 0, 0.3083, 0.3304], ["Si", "4h", 0, 0.1906, 0.5], ["Si", "4i", 0, 0, 0.2156]], "relaxed_in": "r²SCAN", "starting_structure": "a calculated one from the Materials Project"}, "ground_state": {"method": "r²SCAN", "program": "dft", "energy_above_hull_meV_per_atom": 0, "magnetic_order": "none"}, "notes_on_the_results": {"notes": ["By Löwdin's projections, Cu's d orbitals hold 9.68 electrons, and dxy + dx²−y² − (dxz + dyz)/2 − dz² is +0.01, with z along the axis of Vzz. These counts move charge from anions to cations, so they compare only between sites with like neighbours, and to about 0.03 electron. A positive imbalance makes Vzz more positive, but uneven p orbitals, which aren't counted, often outweigh it.", "At Zr1, Zr2, Si1 and Si2, a coarser mesh of k-points may change the gradient by up to a quarter, or by 0.04 × 10²¹ V/m² where it is small.", "Where the asymmetry is near 1, Vzz's sign and axis say little."]}, "run_times": {"this_property": ["r²SCAN single point with electric field gradients (11 atoms, 1,280 k-points): 7 s on 16 vCPUs (AMD EPYC).", "r²SCAN single point with electric field gradients (11 atoms, 512 k-points): 14 s on 4 vCPUs (AMD EPYC).", "r²SCAN single point (11 atoms, 512 k-points): 22 s on 4 vCPUs (AMD EPYC).", "Together these used 4.3 vCPU-minutes."]}}